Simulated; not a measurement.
{"formula": "C7H8MnN4O3", "space_group": "P-1", "property": "effective masses", "method": {"name": "r²SCAN+rVV10 without spin–orbit coupling or phonons, as the bare bands' conductivity masses, averaged over each edge's carriers at 300 K", "program": "The DFT code and BoltzTraP2 26.3.1", "known_error": "We have no test on magnets or on bands as narrow as its holes', whose masses depend strongly on the functional, and whose real carriers often hop as small polarons."}, "notes": ["A carrier's mass is the harmonic mean over directions.", "The distance to the next band is the least at one k-point, among the states within 0.1 eV of the edge.", "A density-of-states mass is that of one band with both spins which would hold as many carriers.", "The moments are held in their order, which a real crystal may have lost at 300 K. Another order, even of nearly the same energy, can halve or double a heavy mass.", "Coordinates of k are in the reciprocal axes of the conventional cell.", "The remaining notes are on the crystal's structure and ground state.", "r²SCAN makes azides too stable beside N₂. So an azide can seem stable though the real one would release energy by giving off N₂.", "Without a U, the gap in r²SCAN+rVV10 of a compound with moments on an open d shell can be several times too narrow.", "r²SCAN+rVV10 can choose the wrong magnetic order, or give one to a crystal that really has none."], "caution": "Some of these results are doubtful; see the notes after them.", "structure": {"cell": {"a": 7.264, "b": 7.43, "c": 9.395, "alpha": 82.42, "beta": 72.81, "gamma": 62.15}, "sites": [["Mn", "1a", 0, 0, 0], ["Mn", "1e", 0.5, 0.5, 0], ["C", "2i", 0.0982, 0.7349, 0.5462], ["C", "2i", 0.1114, 0.688, 0.4051], ["C", "2i", 0.2094, 0.647, 0.7817], ["C", "2i", 0.216, 0.5863, 0.6357], ["C", "2i", 0.2451, 0.4895, 0.3496], ["C", "2i", 0.3472, 0.3879, 0.5802], ["C", "2i", 0.3625, 0.3396, 0.4384], ["O", "2i", 0.1336, 0.8353, 0.8052], ["O", "2i", 0.1508, 0.2067, 0.8848], ["O", "2i", 0.2809, 0.5105, 0.8771], ["N", "2i", 0.2636, 0.4433, 0.2033], ["N", "2i", 0.3039, 0.818, 0.0636], ["N", "2i", 0.3497, 0.9087, 0.1312], ["N", "2i", 0.3909, 0.9998, 0.1972], ["H", "2i", -0.0062, 0.8878, 0.5902], ["H", "2i", 0.0164, 0.8034, 0.3376], ["H", "2i", 0.1256, 0.5394, 0.1737], ["H", "2i", 0.1736, 0.3203, 0.9044], ["H", "2i", 0.2966, 0.1122, 0.8312], ["H", "2i", 0.2943, 0.2956, 0.1947], ["H", "2i", 0.4453, 0.2725, 0.6456], ["H", "2i", 0.4675, 0.186, 0.3951]], "relaxed_in": "r²SCAN+rVV10", "starting_structure": "a measured one from the Crystallography Open Database"}, "values": {"electron_mass_mₑ": 2.9, "electron_masses_by_direction_mₑ": {"at 8° from [011]": 1.6, "at 17° from [1−10]": 3.6, "at 7° from [11−1]": 9.0}, "electron_mass_within_layers_mₑ": 2.4, "electron_density_of_states_mass_mₑ": 3.5, "effective_density_of_conduction_states_at_300_K_per_cm3": 1.7e+20, "conduction_bottom_at": "near k = (−0.3, 0.33, 0.17)", "distance_to_the_next_conduction_band_of_its_spin_eV": 0.14, "distance_to_the_conduction_bottom_of_the_other_spin_eV": 0.02, "hole_mass_mₑ": 7.3, "hole_masses_by_direction_mₑ": {"at 10° from [1−10]": 4.6, "at 9° from c": 7.2, "at 19° from [11−1]": 18}, "hole_mass_within_layers_mₑ": 5.6, "hole_density_of_states_mass_mₑ": 6.6, "effective_density_of_valence_states_at_300_K_per_cm3": 4.3e+20, "valence_top_at": "zone-boundary point k = (0, 0.5, −0.5)", "distance_to_the_next_valence_band_of_its_spin_eV": 0.39, "distance_to_the_valence_top_of_the_other_spin_eV": 0.01}, "ground_state": {"method": "r²SCAN+rVV10", "program": "dft", "energy_above_hull_meV_per_atom": 212, "magnetic_order": "ferrimagnetic"}, "notes_on_the_results": {"notes": ["HSE06 puts the valence top at zone-boundary point k = (0.5, 0.5, 0), so the holes' masses may differ from these.", "The remaining notes are on the crystal's structure and ground state.", "Its volume ends 6% smaller than in the measured structure from which it began. The calculation leaves out thermal and zero-point expansion."]}, "run_times": {"this_property": ["r²SCAN+rVV10 single point with band energies, 6 runs (46 atoms, 120 k-points, spin-polarised): from 40 s (bands at 1 k-point) to 98 s (bands at 320 k-points) on 16 vCPUs (AMD EPYC), summing to 7.3 min.", "BoltzTraP2, band interpolation and Boltzmann transport (46 atoms, 7 bands, 595 irreducible k-points): 6 s on 4 vCPUs (Intel Xeon).", "Together these used 1.9 vCPU-hours."]}}